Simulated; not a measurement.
{"formula": "Y6In2C", "space_group": "Fm-3m", "property": "surface energy and work function", "of": {"face": "(1 1 0)", "termination": "half a plane of Y, with Y2In2C at 1.70 Å beneath it as cut"}, "method": {"name": "r²SCAN on a slab", "program": "dft", "known_error": "In our r²SCAN tests on four faces of Fe and Ni, work functions were 0.25 to 1.0 eV too low, and Fe's mean surface energy matched measurement; other magnets' are untested."}, "notes": ["The slab was started in the crystal's magnetic order, and no other was tried at the face.", "The surface stress is rough: in our test on one face of a metal, it went from 0.8 to 1.9 N/m with the mesh and the thickness.", "The cut leaves half of one plane on each side, and a face that ends in a whole plane can have very different values.", "The cut breaks 17.6 Y–In (3.47 Å) and 17.6 Y–Y (3.54 Å) bonds per nm², for the two new faces together.", "The slab is bare and stoichiometric. A learned potential (PET-OMat) chose its cut and starting positions, from which r²SCAN relaxed it. A reconstruction may have been missed, and no other thickness was tried."], "caution": "The crystal's structure or ground state is in some doubt; see the notes after the results.", "values": {"surface_energy_J_per_m2": 1.2, "work_function_eV": 3.21, "tensile_surface_stress_averaged_over_directions_N_per_m": 0.9, "outer_atoms_move_out_from_slab_middle_A": {"Y": -0.04}}, "structure": {"cell": {"a": 9.813}, "sites": [["Y", "24e", 0.2448, 0, 0], ["In", "8c", 0.25, 0.25, 0.25], ["C", "4a", 0, 0, 0]], "relaxed_in": "r²SCAN", "starting_structure": "a calculated one from the Alexandria database", "slab": {"atoms": 27, "thickness_A": 10.4, "surface_cell": {"a": 6.94, "b": 9.81, "gamma": 90.0}}}, "ground_state": {"method": "r²SCAN", "program": "dft", "energy_above_hull_meV_per_atom": 16, "magnetic_order": "ferromagnetic", "kind_of_order_is_decided_in_this_method": false}, "notes_on_the_results": {"notes": ["The remaining notes are on the crystal's structure and ground state.", "DFT often gives a metal weak moments that the real one lacks, so this one's may not be real."]}, "run_times": {"this_property": ["The learned potential PET-OMat, first guess at the structure, which DFT may not use (9 atoms): 21 s on 4 vCPUs (Intel Xeon).", "The learned potential PET-OMat, screening and relaxations of candidate slabs, 3 runs (at most 96 atoms): from 37 s (1 face) to 72 s (7 faces) on 16 vCPUs, summing to 2.7 min.", "r²SCAN relaxation in a fixed cell, 3 runs (spin-polarised, cell with vacuum): from 44 s (18 atoms, 36 k-points, 5 steps) to 2.6 min (27 atoms, 36 k-points, 6 steps) on 16 vCPUs, summing to 4.5 min.", "r²SCAN single point, 6 runs (spin-polarised): from 19 s (18 atoms, 64 k-points, cell with vacuum) to 3.7 min (27 atoms, 64 k-points, cell with vacuum) on 16 vCPUs, summing to 8.8 min.", "r²SCAN single point (9 atoms, 768 k-points, spin-polarised): 10 min on 4 vCPUs (Intel Xeon).", "Together these used 5.0 vCPU-hours.", "These runs were for 3 cuts of its faces together."]}}